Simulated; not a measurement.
{"material": "P6₃/mmc TaS₂(0001) on R-3m PdCoO₂(0001)", "family": "joints between two conductors", "design": {"substrate": "PdCoO2", "film": "TaS2", "fit": 1}, "method": "One abrupt interface between two stoichiometric slabs in vacuum, at 0 K, with the film strained to the substrate. Indices are on the axes of each space group's standard setting. Each crystal was relaxed beforehand in r²SCAN+rVV10 in VASP. The learned potential PET-MAD ranked its faces and endings, and with D3 chose the arrangement, and but for magnetic metals and some other magnets set the film's thinning and inner displacements and each slab's far face, which DFT holds as they are. r²SCAN+rVV10 in our DFT code (PAW, 480 eV, dipole correction) relaxed up to 6 Å on each side of the interface, and the same atoms of each slab alone, for up to three pairs of endings. The values are those of the pair with the highest work of separation less the cost of its two cuts, which is the potential's less what the bare slabs gain in DFT.", "check_against_measurements": {"summary": "The works were compared with published values for 30 pairs. The 6 pairs of solid elements, whose values rest on estimated surface energies, were 0.27 J/m² off (root mean square), but the 24 of a metal on a carbide, nitride or boride, mostly measured as liquid drops and then raised by 28% (the median by which the solid metals' calculated surface energies exceed their liquids' measured surface tensions), were 1.3 J/m² too high on average, and their differences hardly beat predicting none (1.15 against 1.26 J/m²). The work functions of 41 faces, nearly all of elements, were 0.31 eV off, and 0.11 eV too low on average. Works between other compounds, and the distance, are unchecked. About a fifth of the library was added after this comparison: most of its magnets, ordered alloys and semimetals, every crystal of over 24 atoms, and those with Pr, Nd or a noble gas.", "properties": {"work of separation": {"bar": "missed, with an error in a change of 1.18 J/m², against a bar of 0.45 and 1.44 for predicting no change", "least_change_taken_as_resolved": "1.45 J/m²"}, "contact potential": {"bar": "missed, with an error in a change of 0.41 eV, against a bar of 0.30 and 0.82 for predicting no change", "least_change_taken_as_resolved": "0.45 eV"}}}, "warnings": ["Nothing tests how far the two crystals would react in time, or whether this interface could be grown. Other faces, endings or oxygen contents can give very different values."], "substrate": {"formula": "PdCoO2", "space_group": "R-3m", "lattice_lengths_A": [2.817, 2.817, 17.74], "face": "(0001)", "cells_in_the_ending": 1, "outer_planes_before_relaxing": "Pd, O at 2.0 Å, Co at 3.0 Å", "on_the_relaxed_bare_face": "each element's outermost atom lies at a depth of 0.0 Å for Pd, 2.0 Å for O and 3.0 Å for Co", "bare_work_function_eV": 4.52}, "film": {"formula": "TaS2", "space_group": "P6_3/mmc", "lattice_lengths_A": [3.322, 3.322, 12.152], "face": "(0001)", "cells_in_the_ending": 1, "outer_planes_before_relaxing": "S, Ta at 1.6 Å", "on_the_relaxed_bare_face": "each element's outermost atom lies at a depth of 0.0 Å for S and 1.6 Å for Ta", "note": "The lattice lengths are the unstrained crystal's, and the bare levels the strained film's.", "bare_work_function_eV": 6.07}, "fit": "3 cells of TaS₂(0001) on 4 of PdCoO₂(0001), with [01-10] along [1-210], in 27.5 Å² and 50 atoms; the film is strained by −2.1% and −2.1% in the plane and +1.9% along its normal", "values": {"work_of_separation_J_per_m2": 3.08, "shortest_distance_across_A": 2.26, "contact_potential_eV": 1.55}, "standard_errors": {}, "definitions": {"work_of_separation_J_per_m2": "The energy to part the interface into two relaxed slabs, with the film still strained.", "shortest_distance_across_A": "The shortest distance between an atom of the substrate and one of the film.", "contact_potential_eV": "The film's work function less the substrate's, on the bare faces that join."}, "search": ["the learned potential PET-MAD, with D3's dispersion, relaxed 32 placings of 2 pairs of endings, and has a work of separation of 2.88 J/m² for this one", "PdCoO₂ ends, before relaxing and in one cell of its face, in Pd, O at 2.0 Å, Co at 3.0 Å", "TaS₂ ends, before relaxing and in one cell of its face, in S, Ta at 1.6 Å"], "other_endings": [], "bonding": "shortest distance across 2.26 Å (S–Pd, the film's atom first); contacts within 1.17 times their covalent radii and 0.7 Å of both atoms' shortest: S–Pd 14.6 per nm² at 2.26–2.83 Å, Ta–Pd 3.6 per nm² at 3.48 Å", "structure": {"cell_A": [[5.634, 0.0, 0.0], [-2.817, 4.879, 0.0], [0.0, 0.0, 34.56]], "symbols": "O Co O Pd O Co O Pd O Co O Pd O Co O Pd O Co O Pd O Co O Pd O Co O Pd O Co O Pd S Ta S S Ta S S Ta S S Ta S S Ta S S Ta S", "substrate_atoms": 32, "positions_from_the_learned_potential_A": [[1.41, 0.82, 6.71], [0.0, 1.63, 7.58], [-1.41, 2.45, 8.56], [-1.41, 2.44, 10.53], [-1.41, 2.44, 12.52], [1.4, 0.81, 13.48], [-0.0, 1.63, 14.44], [0.0, 1.62, 16.54], [0.0, 3.26, 6.71], [-1.41, 4.07, 7.58], [0.0, 0.01, 8.56], [0.0, 0.0, 10.53], [-0.0, 0.0, 12.52], [0.0, 3.25, 13.48], [-1.4, 4.06, 14.42], [-1.48, 4.18, 16.46], [4.23, 0.82, 6.71], [2.82, 1.63, 7.58], [1.41, 2.45, 8.56], [1.41, 2.44, 10.53], [1.41, 2.44, 12.52], [4.23, 0.82, 13.48], [2.81, 1.63, 14.42], [2.95, 1.62, 16.46], [2.82, 3.26, 6.71], [1.41, 4.07, 7.58], [2.82, 0.01, 8.56], [2.82, 0.0, 10.53], [2.82, 0.0, 12.52], [2.82, 3.25, 13.47], [1.41, 4.07, 14.43], [1.34, 3.94, 16.46], [1.87, 1.62, 27.85], [2.81, 3.25, 26.27], [1.87, 1.62, 24.7], [0.92, 3.21, 21.74], [2.82, 3.25, 20.23], [0.99, 3.33, 18.61], [-0.95, 3.25, 27.85], [-0.01, 4.87, 26.27], [-0.95, 3.25, 24.7], [0.92, 0.03, 21.74], [0.0, 4.87, 20.23], [-1.83, 4.79, 18.61], [1.87, 4.87, 27.85], [-0.01, 1.62, 26.27], [1.87, 4.87, 24.7], [3.8, 1.62, 21.74], [0.0, 1.62, 20.08], [3.66, 1.62, 18.61]], "relaxed_positions_A": [[1.41, 0.82, 6.71], [0.0, 1.63, 7.58], [-1.41, 2.45, 8.56], [-1.41, 2.44, 10.53], [-1.4, 2.44, 12.52], [1.41, 0.81, 13.49], [0.0, 1.63, 14.47], [0.01, 1.64, 16.57], [0.0, 3.26, 6.71], [-1.41, 4.07, 7.58], [0.0, 0.01, 8.56], [0.0, 0.0, 10.53], [0.0, 0.0, 12.52], [0.01, 3.25, 13.49], [-1.4, 4.06, 14.43], [-1.49, 4.22, 16.45], [4.23, 0.82, 6.71], [2.82, 1.63, 7.58], [1.41, 2.45, 8.56], [1.41, 2.44, 10.53], [1.41, 2.44, 12.52], [4.23, 0.82, 13.49], [2.81, 1.63, 14.43], [2.99, 1.63, 16.45], [2.82, 3.26, 6.71], [1.41, 4.07, 7.58], [2.82, 0.01, 8.56], [2.82, 0.0, 10.53], [2.82, 0.0, 12.52], [2.82, 3.25, 13.48], [1.42, 4.07, 14.43], [1.33, 3.93, 16.46], [1.87, 1.62, 27.84], [2.81, 3.24, 26.26], [1.88, 1.62, 24.69], [0.91, 3.2, 21.74], [2.81, 3.24, 20.24], [0.99, 3.34, 18.61], [-0.94, 3.24, 27.84], [-0.01, 4.87, 26.26], [-0.94, 3.24, 24.69], [0.92, 0.03, 21.74], [0.0, 4.87, 20.23], [-1.82, 4.77, 18.62], [1.87, 4.87, 27.84], [-0.01, 1.62, 26.26], [1.88, 4.87, 24.69], [3.8, 1.62, 21.74], [-0.0, 1.61, 20.05], [3.63, 1.62, 18.62]], "largest_force_eV_per_A": 0.02}, "run_times": ["structure search with the learned potential PET-MAD and D3 (50 atoms): 87 s on 16 vCPUs (Intel Xeon).", "r²SCAN+rVV10 relaxation of a slab in our DFT code, 3 runs (18 to 50 atoms): 33 to 192 s each on 16 vCPUs (Intel Xeon).", "r²SCAN+rVV10 single point of a slab in our DFT code, 3 runs (18 to 50 atoms): 20 to 134 s each on 16 vCPUs (Intel Xeon)."]}